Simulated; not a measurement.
{"fragment": "IrH(PF3)4", "formula": "IrP4HF12", "covered_by": "P*, 8 in the cell, or 5.0 a nm²", "face": "Ir(111)", "about": "Part of a network of reactions for the thermal atomic layer deposition of Ir on itself. The slab was cut from the crystal at rev-vdW-DF2's lattice (a = 3.859 Å), and is 11.1 Å thick, with its lowest 67% of atoms held. In rev-vdW-DF2's tests of this slab with Cl, CO and an adatom, a finer k-mesh than the energies' moved an energy of adsorption by up to 0.02 eV (1.0%), a wider cell (where the site was the same) by 0.05 eV (2.3%), and more held layers by 0.06 eV (2.9%), where the percentages are of those energies' mean size.", "method": "Plane-wave PAW DFT in our DFT code. rev-vdW-DF2 made the structures and vibrations, from starts that learned potentials proposed, and r²SCAN+rVV10, optB88-vdW and RPBE are single points on those structures. optB88-vdW is close kin to rev-vdW-DF2, so their agreement shows little. RPBE has no dispersion, so it binds large fragments too weakly, to the slab and to each other. A star marks what is adsorbed. Energies are electronic, with no zero-point energy unless they say so. PET-MAD ran with D3 dispersion. The slab is Ir150, with its lowest 100 atoms held, in a cell of 1.61 nm² by 32.5 Å, with a dipole correction. Its k-mesh is 2×2 shifted for structures and 3×3 shifted for energies, which are extrapolated from a Gaussian smearing of 0.2 eV. Each energy had a search for lower electronic states. rev-vdW-DF2's also tested for a magnet, and the other methods have spin only where it found one. In a bond or a structure the slab's atoms are marked (s) and the layer's (l), and z is from the slab's highest atom under the layer alone. Atoms count as bonded within 1.22 times the sum of their covalent radii plus 0.1 Å, and hollows of different stacking aren't told apart. Wavenumbers are with the slab held still, so by the reduced mass the stretch of a bond to one of its atoms is too low, by up to about half where that atom is much the lighter. The layer is held still too, so the stretch of a heavy atom's bond to one of its light atoms can be several times too low. The layer serves as the surface. Its atoms stay near their places in the lowest arrangement found in which all touch the slab, and none of the slab's moves by over about 1.8 Å. Each energy is taken against that layer alone. Whatever the equation names is added to the whole layer. Whether such a layer would form, or last at a process's temperature, isn't tested here.", "the_layer_alone_in_rev-vdW-DF2": {"copies_by_their_bonds": {"P to 3 Ir": 8}}, "known_errors": ["Against 9 binding energies of H, O and small molecules on Ru, Rh and Ir, derived from measurements, the mean absolute error was 0.33 eV (29% of the mean size) in rev-vdW-DF2, 0.49 (43%) in r²SCAN+rVV10, 0.33 (29%) in optB88-vdW and 0.29 (25%) in RPBE. In rev-vdW-DF2, all of them were too strong. RPBE's error is mostly that of NH₃ and two alkanes, which it binds too weakly or not at all. In rev-vdW-DF2, 7 differences between them of over 0.2 eV (0.61 on average) were 25% off, and 100% had the right sign. So rev-vdW-DF2 missed our pass mark (0.2 eV and 25%, with differences under 50% off and 85% right in sign). Trends between faces are barely tested. No measured case had a halogen, a precursor or a large ligand, or was on Mo or a compound.", "In all 26 whole reactions that were checked against tabulated enthalpies (of metal halides, carbonyls and RuO₄), all four methods put the way from the gaseous precursor to the film too far uphill, by a mean 1.6 to 1.9 eV a molecule (47% to 57% of the mean size). Their spread doesn't show this error, and how it's shared among the steps is unknown.", "That check is of clean faces. Among spectators only two values were checked, water's binding among O on Ru and CO's barrier to burning among O on Rh (with 0.44 of a layer, against the measured 0.5), and the mean absolute error was 0.18 eV (20% of the mean size) in rev-vdW-DF2, 0.33 (37%) in r²SCAN+rVV10, 0.18 (21%) in optB88-vdW and 0.27 (30%) in RPBE. These are too few for a pass.", "A lower arrangement may exist. A fragment that is no step's reactant has seldom had such a start.", "Of 161 random states and tops on covered faces, a search twice as long from another seed found one lower by over 0.1 eV for 29 (18%), by 1.12 eV at most, and only a higher one for 25. It found one for 1 of the 2 that had none.", "In 14 random cases with no spin in the narrower cells, VASP's r²SCAN+rVV10 gave the saddles' heights over their two ends within 0.008 eV of this program's on average (1.0% of their mean size), and 0.04 eV at worst."], "search": "The learned potential PET-MAD relaxed 112 starts, and then 96 changes to the lowest. The starts brought the free molecule down onto the layer, so a lower form may lie behind a barrier. Another learned potential relaxed the lowest again, with more starts. DFT relaxed 4 of the proposed structures.", "reaction": "IrH(PF3)4(g) → IrH(PF3)4*", "its_energy_eV": {"covered": {"rev-vdW-DF2": -0.57, "r²SCAN+rVV10": -0.78, "optB88-vdW": -0.8, "RPBE": 0.37, "range": "1.17 eV, 186% of their mean size (0.23 eV without RPBE)", "signs": "differ, but only by RPBE's"}, "clean": {"rev-vdW-DF2": -0.65, "r²SCAN+rVV10": -0.96, "optB88-vdW": -0.89, "RPBE": 0.45}}, "rise_from_the_clean_face_eV": {"rev-vdW-DF2": 0.09, "r²SCAN+rVV10": 0.18, "optB88-vdW": 0.08, "RPBE": -0.08, "range": "0.26 eV, 242% of their mean size (0.10 eV without RPBE)", "signs": "differ, but only by RPBE's"}, "in_rev-vdW-DF2": {"bonded": "no bond to the slab", "bonded_on_the_clean_face": "no bond to the slab", "bonds_to_the_slab_Å": "none, and the nearest contact is 3.37 Å", "own_bonds_Å": {"Ir1–P3": 2.23, "F2–P3": 1.57, "P3–F4": 1.58, "P3–F5": 1.58, "Ir1–P7": 2.23, "F6–P7": 1.58, "P7–F8": 1.57, "P7–F9": 1.58, "Ir1–P11": 2.25, "F10–P11": 1.57, "P11–F12": 1.57, "P11–F13": 1.57, "Ir1–P15": 2.23, "F14–P15": 1.58, "P15–F16": 1.58, "P15–F17": 1.58, "Ir1–H18": 1.64}, "bader_charge_e": -0.06, "bader_charges_e": {"Ir1": -0.21, "F2": -0.8, "P3": 2.46, "F4": -0.8, "F5": -0.79, "F6": -0.79, "P7": 2.46, "F8": -0.79, "F9": -0.79, "F10": -0.8, "P11": 2.44, "F12": -0.79, "F13": -0.8, "F14": -0.8, "P15": 2.45, "F16": -0.8, "F17": -0.79}, "work_function_eV": {"the_layer_alone": 5.35, "with_it": 5.34}, "wavenumbers_cm-1": "1 10 14 16 19 21 24 25 38 41 45 47 75 80 83 174 175 178 206 207 215 218 219 220 247 247 259 336 345 348 351 352 367 370 372 481 485 490 512 676 682 799 807 816 820 828 831 837 840 853 858 867 897 2063", "structure_Å": "Ir1 0.00 0.00 5.53; F2 -0.84 2.85 4.02; P3 0.27 2.11 4.85; F4 1.52 2.47 3.96; F5 0.50 3.22 5.95; F6 0.43 -1.41 8.45; P7 -0.42 -0.33 7.69; F8 -1.85 -0.76 8.20; F9 -0.17 0.86 8.69; F10 -2.72 0.67 3.75; P11 -2.05 -0.40 4.69; F12 -3.26 -0.60 5.68; F13 -2.28 -1.67 3.79; F14 2.44 -1.18 3.68; P15 1.14 -1.60 4.47; F16 0.47 -2.51 3.37; F17 1.81 -2.74 5.33; H18 1.49 0.29 6.14"}, "doubts": ["Some of these results are doubtful; see the notes after them."], "notes_on_the_results": {"doubts": ["In rev-vdW-DF2 2 of 4 starts of IrH(PF3)4* on the clean face didn't stay as they were. The lowest of those became Ir(PF3)3* + PF3* + H*, 3.30 eV below the given state, which may be short-lived."]}, "run_times": ["a search for a fragment's layers with the learned potential PET-MAD (179 atoms): 5,895 s on 16 vCPUs (AMD EPYC).", "anneals by molecular dynamics, and relaxations with a learned potential, and not DFT (158 atoms): 107 s on one shared H100.", "relaxations with a learned potential, and not DFT, 2 runs (158 to 176 atoms): 1 to 43 s each on one shared H100.", "rev-vdW-DF2 relaxation of a slab in our DFT code, 8 runs (158 to 176 atoms): 166 to 2,061 s each on 16 vCPUs (AMD EPYC, Intel Xeon).", "a run of our DFT code that needed more memory, 3 runs (158 to 176 atoms): 267 to 1,026 s each on 16 vCPUs (AMD EPYC, Intel Xeon).", "rev-vdW-DF2 single point on a slab in our DFT code, with a search for lower electronic states, 3 runs (158 to 176 atoms): 907 to 4,593 s each on 32 vCPUs (AMD EPYC, Intel Xeon).", "a search for a fragment's poses with the learned potential PET-MAD (176 atoms): 2,941 s on 16 vCPUs (Intel Xeon).", "r²SCAN+rVV10 single point on a slab in our DFT code, with a search for lower electronic states, 2 runs (158 to 176 atoms): 860 to 963 s each on 16 vCPUs (AMD EPYC).", "optB88-vdW single point on a slab in our DFT code, with a search for lower electronic states, 2 runs (158 to 176 atoms): 221 to 334 s each on 16 vCPUs (AMD EPYC).", "RPBE single point on a slab in our DFT code, with a search for lower electronic states, 2 runs (158 to 176 atoms): 367 to 382 s each on 16 vCPUs (Intel Xeon).", "rev-vdW-DF2 single point on a slab in our DFT code, with a search for lower electronic states (158 atoms): 123 s on 16 vCPUs (AMD EPYC).", "rev-vdW-DF2 force constants of an adsorbate by finite differences in our DFT code, 3 runs (176 atoms): 2,605 to 3,018 s each on 16 vCPUs (AMD EPYC)."]}